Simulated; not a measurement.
{"formula": "NaLi3(NH2)4", "space_group": "I-4", "property": "refractive index and optical absorption", "method": {"name": "r²SCAN by independent particles, moved to HSE06's gap, without excitons, local fields, phonons or spin–orbit coupling", "program": "dft", "known_error": "In our tests on 54 crystals with direct gaps over 1.2 eV, it missed the refractive index measured below the gap by 3% on average, while Abbe numbers were about a quarter too high, and absorption near the edge was often only half the measured."}, "notes": ["The remaining notes are on the crystal's structure and ground state.", "The gap in r²SCAN is typically 20 to 30% too narrow, by our tests."], "structure": {"cell": {"a": 4.993, "c": 11.474}, "sites": [["Na", "2a", 0, 0, 0], ["Li", "2c", 0, 0.5, 0.25], ["Li", "4e", 0, 0, 0.2386], ["N", "8g", 0.2322, 0.2584, 0.3519], ["H", "8g", 0.0771, 0.6767, 0.6383], ["H", "8g", 0.0958, 0.2566, 0.4184]], "relaxed_in": "r²SCAN", "starting_structure": "a calculated one from the Materials Project"}, "values": {"refractive_index_at_long_wavelengths": 1.56, "electronic_permittivity": 2.42, "refractive_index_at_589_nm": 1.58, "refractive_index_at_589_nm_by_polarisation": {"across c": 1.57, "along c": 1.59}, "birefringence_at_long_wavelengths": 0.012, "birefringence_at_589_nm": 0.015, "abbe_number": 35, "onset_of_direct_absorption_at_1_per_μm_eV": 4.35, "onset_above_band_gap_eV": 0.18, "onset_of_direct_absorption_at_10_per_μm_eV": 5.42, "direct_absorption_at_589_nm_per_μm": 0, "efficiency_of_an_ideal_solar_cell_0.5_μm_thick_by_direct_absorption_percent": 0.0}, "ground_state": {"method": "r²SCAN", "program": "dft", "energy_above_hull_meV_per_atom": 0, "magnetic_order": "none"}, "notes_on_the_results": {"notes": ["Every transition is moved up by 0.97 eV, which makes the least direct gap 4.32 eV, as in HSE06. The band gap in HSE06 is 4.17 eV, and without phonons nothing is absorbed between the two.", "The transition across r²SCAN's least direct gap, at Γ, is allowed: its Kane energy 2|p|²/m is 1.01 eV, as a mean over polarisations (1.5 across c and 0.00 along c). That is summed over the 2 transitions within about 0.03 eV of the lowest.", "Some polarisation reaches 1 per μm at 4.33 eV, and at 4.58 eV all of them do, a spread of 0.25 eV. By axis, it is first reached at 4.33 eV across c and 4.58 eV along c.", "Up to 11 eV, the mean ε₂, smoothed, has peaks of 0.62 at 6.0 eV, 1.4 at 8.1 eV and 1.8 at 9.7 eV.", "The onsets share the error of HSE06's gap. In our tests on crystals other than halides to which it gave 4 to 6 eV, HSE06 missed 14 measured band gaps by 0.4 eV on average, nearly always too narrow, and 28 edges of absorption by as much, either way."]}, "run_times": {"this_property": ["HSE06 single point with band energies (16 atoms, 32 k-points, bands at 2 k-points): 10 s on 16 vCPUs (AMD EPYC).", "r²SCAN single point with independent-particle optics, 2 runs (16 atoms, 128 k-points): 7 s (1 k-point for the optics, 23 empty bands) and 46 s (37 empty bands) on 4 vCPUs (AMD EPYC).", "Together these used 6.2 vCPU-minutes."]}}